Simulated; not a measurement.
{"formula": "V2O5", "space_group": "C2/m", "property": "band gap", "method": {"name": "HSE06, without phonons or spin–orbit coupling, but for the values that name the coupling", "program": "dft", "known_error": "In our tests on 25 oxides of early transition metals to which it gave 2 to 4 eV, HSE06 missed the measured gap, mostly an edge of absorption, by 0.4 eV on average, and was usually too wide."}, "notes": ["HSE06's band edges were sought on its k-mesh, at points where the ground state's bands lie at or near their edges, and where its own levels pointed to a narrower gap. So a place that symmetry doesn't fix is usually taken from those bands, and is only rough.", "Coordinates of k are in the reciprocal axes of the conventional cell."], "caution": "The crystal's structure or ground state is in some doubt; see the notes after the results.", "values": {"band_gap_eV": 2.85, "gap_type": "indirect", "valence_top_at": "near k = (0.07, 0.44, −0.45)", "conduction_bottom_at": "zone-boundary point k = (1, 0, 0)", "least_direct_gap_eV": 3.25, "least_direct_gap_at": "zone-boundary point k = (1, 0, −0.5)", "band_gap_with_spin_orbit_eV": 2.84}, "measured": ["Measured on V2O5 (orthorhombic layered (Pmmn)): optical gap 2.38 eV (optical reflectance).", "Measured on V2O5 (Pmmn): optical gap 2.31 eV (powder, diffuse reflectance).", "Measured on V2O5 (Pmmn): smallest direct gap 2.3 eV (powder, diffuse reflectance)."], "structure": {"cell": {"a": 15.451, "b": 3.565, "c": 10.154, "beta": 110.54}, "sites": [["V", "4i", 0.1171, 0, 0.1145], ["V", "4i", 0.2907, 0, 0.414], ["V", "4i", 0.3398, 0, 0.1114], ["O", "2a", 0, 0, 0], ["O", "4i", 0.1123, 0, 0.2672], ["O", "4i", 0.1825, 0, 0.9438], ["O", "4i", 0.2439, 0, 0.5744], ["O", "4i", 0.2672, 0, 0.2235], ["O", "4i", 0.3637, 0, 0.9258], ["O", "4i", 0.3978, 0, 0.4792], ["O", "4i", 0.4404, 0, 0.2202]], "relaxed_in": "r²SCAN", "starting_structure": "a calculated one from the Materials Project"}, "ground_state": {"method": "r²SCAN", "program": "dft", "energy_above_hull_meV_per_atom": 35, "band_gap_eV": 1.78, "magnetic_order": "none"}, "notes_on_the_results": {"notes": ["The gap with spin–orbit coupling is HSE06's, less the 0.01 eV that the coupling takes from the gap in r²SCAN on this structure.", "The remaining notes are on the crystal's structure and ground state.", "The crystal lies 35 meV per atom above another structure of this formula, one from our own calculations in space group P4/n.", "Another structure of this formula, a measured one (COD 2020756) in space group Pmmn, lies 23 meV per atom below the crystal."]}, "run_times": {"this_property": ["HSE06 single point with band energies (21 atoms, 60 k-points, bands at 5 k-points): 48 s on 16 vCPUs (AMD EPYC).", "r²SCAN+SOC single point with band energies (21 atoms, 60 k-points, with a search for the band edges over many further k-points): 20 s on 16 vCPUs (AMD EPYC).", "Together these used 18 vCPU-minutes.", "Of these, the runs added for a study of the band edges with spin–orbit coupling (methods run: r²SCAN+SOC) used 5.3 vCPU-minutes.", "A calculation may also rest on runs that weren't added for it."]}}